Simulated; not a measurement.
{"title": "Selective deposition: the packing of a layer of iPrOH [isopropanol] on amorphous Al₂O₃ with 7.2 OH per nm²", "series": [{"series": "Selective deposition: a layer of iPrOH [isopropanol] on each surface", "what_changes": "the surface"}, {"series": "Selective deposition: a layer of each inhibitor on amorphous Al₂O₃ with 7.2 OH per nm²", "what_changes": "the inhibitor"}], "layer": "a layer of C₃H₇O from iPrOH, held by O–Al bonds, in place of some of the face's OH", "equation": "iPrOH + OH* → C₃H₇O* + H₂O", "notation": "A star marks what is bound to the surface.", "method": {"slab": "The slab was cut from a glass that the learned potential PET-MAD-S 1.6 quenched from the melt, and that r²SCAN+rVV10 relaxed to zero stress. Its lower part is held, and carries three split water molecules. That potential placed the water, and annealed the slab, and r²SCAN+rVV10 then chose among several forms. For this record DFT relaxed all but the 52 held atoms of the slab's 111 (Al₃₆H₁₄O₆₁), in a periodic cell of 10.36 by 10.70 Å at 90° (1.11 nm²) that is 30 Å high.", "dft": "Plane-wave PAW DFT, with a cutoff of 540 eV (around which the plane waves fade out), the Γ point alone, Gaussian smearing of 0.01 eV and a dipole correction. Each gas is one molecule in a box, at the same cutoff. Structures were converged on r²SCAN+rVV10's own forces, nearly always to 0.04 eV/Å, and to 0.1 unless a doubt says otherwise, by our optimiser, in which a learned potential only chooses the next point. Each energy is then a single point with a search for lower electronic states, magnetic ones included. The values in HSE06-D3(BJ), optB88-vdW, rev-vdW-DF2 and ωB97M-V are such single points on r²SCAN+rVV10's structures, and not those methods' own minima or saddles.", "form": "Its form is the product of a first reaction on the clean face: condensation of its O–H with the face's O–H group. Our rule on r²SCAN+rVV10's rates picked it as the likeliest to last, of the forms that were calculated.", "search": "Molecules were added one at a time, from 405 starts in all, which the potential PET-MAD (PET-MAD-S 1.6, learned from r²SCAN without spin), with D3(BJ) added, relaxed and ranked. In that search each took the lowest site that was left, and the earlier ones kept theirs, though DFT may have preferred other sites at each coverage. The best were also annealed from 450 K with a second learned potential. At each listed coverage DFT took a few steps from the best few of each search, and relaxed the lowest. A lower packing may exist."}, "known_errors": ["This method's transition states missed our check against measurements: r²SCAN+rVV10 put 18 of 19, mostly of small molecules on silicon and metals, lower against the gas than experiments do, and was off by 0.38 eV on average (76% of their mean size, or 3.7 decades in a rate at 250 °C), and rev-vdW-DF2 by 0.30 eV (59%). A second check judged r²SCAN+rVV10's mean errors by pass marks that we fixed beforehand. Its measurements are mostly of small molecules, and its desorptions mostly of weakly bound ones, near 200 K. The 55 free-energy barriers to desorption from metals were 22% off, mostly too high, which passes, but is no better than guessing one value for all (rev-vdW-DF2 was 30% off, mostly too low, and misses). Without Au and Ag r²SCAN+rVV10's error is 32%, which would miss. The 31 on bare oxides and graphite were 18% off, which passes (rev-vdW-DF2 was 29% off, and misses). The 20 prefactors of desorption were 1.5 decades off, mostly too high, which only just passes, but is no better than guessing one value for all. The 16 free-energy barriers to a first reaction on metals were 26% off, mostly too low, which misses (rev-vdW-DF2 was 26% off, mostly too low, and misses). The 14 free-energy barriers to a layer's decomposition on metals were 51% off, mostly too high, which misses, and is no better than guessing one value for all (rev-vdW-DF2 was 50% off, and misses). The worst was four times too high, in a perfect layer that left its fragments no free site, and 3 more layers gave no value. The 10 chances that a precursor reacts at a collision were 4.2 decades off, too high in 8, which misses, and is no better than guessing one value for all (rev-vdW-DF2 was 4.0 decades off, too high in 8, and misses). About half of those references are our estimates from the dose that saturates a face, whereas the calculation is for its best site. The 12 chances that H₂ or CH₄ reacts at a collision with a metal were 1.6 decades off, too high in 12, which passes (rev-vdW-DF2 was 1.0 decades off, too high in 10, and passes). The 43 full layers' densities were 27% off, which misses. On metals the outcome was right for 42 of 43 molecules that react on heating, and 18 of 27 that leave whole, which misses. Another 5 of its slowest cases hadn't ended. No rate was checked for a precursor of Mo, Ru or Hf, on a native oxide, or for any precursor on a layer.", "Of 30 random early layers that were searched again, twice as hard and from another seed, 28 (nine on conductors) were compared in r²SCAN+rVV10, as the other two had since been given another form. The full layer's count changed in 10 (36%), by one molecule in seven and by two in three, so its density is rough. At the same coverage the mean energy of adding moved by 0.05 eV on average (4% of its mean size), either way. The first molecule's moved by over 0.1 eV in five, and by 0.69 eV (32%) at most.", "This is one patch of 1.1 nm² of one glass, whose sites differ from each other and from other patches'.", "Every molecule takes one form, that of the first on the clean face, and counts only if it lies about as close to the face as that. Later reactions, such as further bonds to the face or cross-links, are left out, as are the barriers to adding each molecule. The cell holds a whole number of molecules, so the density comes in steps of 0.90 per nm². A real layer has disorder and gaps that so small a cell can't show.", "Energies are electronic ones, extrapolated to no smearing, with no zero-point, thermal or entropy terms and no spin–orbit coupling. They hold for this slab and coverage, and the slab's size wasn't varied for this case.", "These are calculated steps on ideal slabs, and no forecast of whether or where a film grows, even where the methods agree. A rule that we built on such steps called 22 of 50 published cases of selective deposition rightly (44%), where always saying “no selectivity” gets 25.", "The Al₂O₃ slab isn't in its lowest form. The values here count from the slab as it was prepared, unless they say otherwise."], "coverages": {"about": "An energy of adding is the equation's, for each molecule that was added since the row before, and is negative where that is favourable. Heights are those of each molecule's top atom above the clean face's four highest heavy atoms. The hidden share and the widest opening (a circle's diameter) are of the molecules' van der Waals spheres, seen from straight above. The spacing is the mean distance to the nearest molecule's foot. Charges are Bader's, for each molecule's largest fragment. All but the energies are r²SCAN+rVV10's.", "in_order": [{"molecules": 0, "per_nm2": 0.0, "protons_on_the_face": {"O–H": 8}, "dipole_e_Å": -0.24, "levels_from_the_vacuum_eV": {"highest_filled": -6.73, "lowest_empty": -2.13}}, {"molecules": 1, "per_nm2": 0.9, "energy_of_adding_eV": {"r²SCAN+rVV10": -0.29, "rev-vdW-DF2": -0.28, "optB88-vdW": -0.39, "HSE06-D3(BJ)": -0.33, "ωB97M-V": -0.35}, "bonds_to_the_face": {"O–Al": {"for_each_molecule": 2.0, "mean_Å": 1.86}}, "heights_Å": [2.2], "spacing_Å": 10.4, "hidden_share": 0.21, "widest_opening_Å": 8.5, "charge_e": -0.87, "protons_on_the_face": {"O–H": 7}, "dipole_e_Å": -0.15, "levels_from_the_vacuum_eV": {"highest_filled": -6.6, "lowest_empty": -1.97}}, {"molecules": 2, "per_nm2": 1.8, "bonds_to_the_face": {"O–Al": {"for_each_molecule": 1.5, "mean_Å": 1.81}}, "heights_Å": [2.2, 3.0], "spacing_Å": 2.6, "hidden_share": 0.42, "widest_opening_Å": 5.7, "charge_e": -0.86, "protons_on_the_face": {"O–H": 6}, "dipole_e_Å": -0.16, "levels_from_the_vacuum_eV": {"highest_filled": -5.92, "lowest_empty": -1.99}}, {"molecules": 3, "per_nm2": 2.7, "bonds_to_the_face": {"O–Al": {"for_each_molecule": 1.3, "mean_Å": 1.8}}, "hydrogen_bonds": {"the face's O–H to its O": {"for_each_molecule": 0.3, "mean_Å": 1.88}}, "heights_Å": [2.1, 2.8, 2.9], "spacing_Å": 3.7, "hidden_share": 0.63, "widest_opening_Å": 4.3, "charge_e": -0.86, "protons_on_the_face": {"O–H": 5}, "dipole_e_Å": -0.16, "levels_from_the_vacuum_eV": {"highest_filled": -5.93, "lowest_empty": -1.99}}, {"molecules": 4, "per_nm2": 3.6, "is": "the full layer", "bonds_to_the_face": {"O–Al": {"for_each_molecule": 1.2, "mean_Å": 1.8}}, "hydrogen_bonds": {"the face's O–H to its O": {"for_each_molecule": 0.5, "mean_Å": 1.87}}, "heights_Å": [2.1, 2.9, 3.0, 3.1], "spacing_Å": 3.4, "hidden_share": 0.82, "widest_opening_Å": 1.8, "charge_e": -0.85, "protons_on_the_face": {"O–H": 4}, "dipole_e_Å": -0.17, "levels_from_the_vacuum_eV": {"highest_filled": -5.92, "lowest_empty": -1.99}}, {"molecules": 5, "per_nm2": 4.5, "is": "one more than the full layer", "bonds_to_the_face": {"O–Al": {"for_each_molecule": 1.4, "mean_Å": 1.8}}, "hydrogen_bonds": {"the face's O–H to its O": {"for_each_molecule": 0.4, "mean_Å": 2.08}}, "heights_Å": [2.1, 2.2, 2.8, 2.8, 3.6], "spacing_Å": 3.2, "hidden_share": 0.93, "widest_opening_Å": 1.2, "charge_e": -0.86, "protons_on_the_face": {"O–H": 3}, "dipole_e_Å": -0.11, "levels_from_the_vacuum_eV": {"highest_filled": -5.8, "lowest_empty": -1.87}}]}, "full_layer": {"criterion": "By our own criterion the layer is full once further molecules would each gain over 0.6 eV less than the first, on average. That includes 0.1 eV, as its first molecule lies deeper than in the separate calculation on the clean face. The rest is the least limit that we use.", "molecules": 4, "per_nm2": 3.6, "count_by_each_method_among_the_listed_coverages": {"r²SCAN+rVV10": 4, "rev-vdW-DF2": 4, "optB88-vdW": 4, "HSE06-D3(BJ)": 4, "ωB97M-V": 4}}, "values": [{"quantity": "the energy of adding the first molecule", "eV": {"r²SCAN+rVV10": -0.29, "rev-vdW-DF2": -0.28, "optB88-vdW": -0.39, "HSE06-D3(BJ)": -0.33, "ωB97M-V": -0.35}, "agreement": "The slab's 5 methods with dispersion agree on the sign, and span 0.11 eV, or 38% of r²SCAN+rVV10's value."}, {"quantity": "the mean energy of adding a molecule, up to the full layer", "eV": {"r²SCAN+rVV10": -0.21, "rev-vdW-DF2": -0.21, "optB88-vdW": -0.33, "HSE06-D3(BJ)": -0.26, "ωB97M-V": -0.27}, "agreement": "The slab's 5 methods with dispersion agree on the sign, and span 0.12 eV, or 57% of r²SCAN+rVV10's value."}], "structure": {"about": "The full layer as r²SCAN+rVV10 relaxed it, in Å, without the hydrogens on carbon. The vacuum lies along +z.", "cell_in_the_plane": [[10.36, 0.0], [-0.07, 10.7]], "molecules": ["C 5.64 11.55 17.78; C 6.86 12.45 17.75; C 6.49 13.91 17.89; O 7.58 12.23 16.51", "C 12.36 2.95 18.08; C 11.05 3.61 17.68; C 10.46 4.45 18.80; O 10.13 2.61 17.29", "C 2.56 7.85 18.98; C 3.32 7.54 17.70; C 4.82 7.46 17.97; O 3.06 8.53 16.73", "C 10.07 10.19 18.43; C 8.75 9.46 18.22; C 8.76 8.07 18.82; O 8.45 9.36 16.82"], "atoms_of_the_face_that_they_are_bonded_to": "Al 2.86 8.32 14.95; Al 9.15 2.51 15.89; Al 8.05 10.64 15.72"}, "run_times": ["search for a layer's packing with the learned potential PET-MAD and D3(BJ), 6 runs (122 to 177 atoms): 259 to 596 s each on 32 vCPUs (Intel Xeon).", "r²SCAN+rVV10 relaxation, with the learned potential PET-MAD choosing the steps, 3 runs (111 to 138 atoms): 24 to 89 s each on 16 vCPUs (AMD EPYC, Intel Xeon).", "r²SCAN+rVV10 single point, with a search for lower electronic states, 8 runs (111 to 156 atoms): 41 to 186 s each on 16 vCPUs (AMD EPYC, Intel Xeon).", "anneals by molecular dynamics, and relaxations with a learned potential, and not DFT, 5 runs (120 to 156 atoms): 103 to 186 s each on one shared H100.", "r²SCAN+rVV10 start of a relaxation, with the learned potential PET-MAD choosing the steps, 25 runs (120 to 156 atoms): 29 to 127 s each on 16 vCPUs (AMD EPYC, Intel Xeon).", "r²SCAN+rVV10 relaxation of a molecule in the DFT code, with the learned potential PET-MAD choosing the steps, 2 runs (3 to 12 atoms): 32 to 64 s each on 8 vCPUs (AMD EPYC, Intel Xeon).", "r²SCAN+rVV10 single point of a molecule in the DFT code, with a search for lower electronic states, 2 runs (3 to 12 atoms): 36 to 59 s each on 8 vCPUs (AMD EPYC, Intel Xeon).", "search for a layer's weakest molecule with the learned potential PET-MAD and D3(BJ) (155 atoms): 44 s on 16 vCPUs (Intel Xeon).", "rev-vdW-DF2 single point, with a search for lower electronic states, 7 runs (111 to 156 atoms): 30 to 144 s each on 16 vCPUs (AMD EPYC, Intel Xeon).", "optB88-vdW single point, with a search for lower electronic states, 7 runs (111 to 156 atoms): 28 to 143 s each on 16 vCPUs (AMD EPYC, Intel Xeon).", "HSE06-D3(BJ) single point, with a search for lower electronic states (111 atoms): 16 s on one H200.", "ωB97M-V single point, with a search for lower electronic states (111 atoms): 22 s on one H200.", "HSE06-D3(BJ) single point, with a search for lower electronic states, 6 runs (120 to 156 atoms): 177 to 376 s each on 16 vCPUs (AMD EPYC, Intel Xeon).", "ωB97M-V single point, with a search for lower electronic states, 6 runs (120 to 156 atoms): 458 to 1,178 s each on 16 vCPUs (AMD EPYC, Intel Xeon).", "rev-vdW-DF2 single point of a molecule in the DFT code, with a search for lower electronic states, 2 runs (3 to 12 atoms): 23 to 29 s each on 8 vCPUs (AMD EPYC, Intel Xeon).", "optB88-vdW single point of a molecule in the DFT code, with a search for lower electronic states, 2 runs (3 to 12 atoms): 24 to 40 s each on 8 vCPUs (AMD EPYC, Intel Xeon).", "HSE06-D3(BJ) single point of a molecule in the DFT code, with a search for lower electronic states, 2 runs (3 to 12 atoms): 27 to 35 s each on 8 vCPUs (AMD EPYC, Intel Xeon).", "ωB97M-V single point of a molecule in the DFT code, with a search for lower electronic states, 2 runs (3 to 12 atoms): 68 to 117 s each on 8 vCPUs (AMD EPYC, Intel Xeon)."]}